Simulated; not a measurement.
{"formula": "Ba3Pd2Al9", "space_group": "Immm", "property": "Bader charges", "method": {"name": "r²SCAN, with Bader's analysis of the density", "program": "our DFT code", "known_error": "In our tests on over 100 crystals, our DFT code's and VASP's mean charges of an element differed by 0.01 e in the median, and by about 0.3 e at most, in perchlorates, where our DFT code's match a calculation with all the electrons."}, "notes": ["Sites are numbered by element in the order of the structure's list, and are given only where an element's atoms differ by 0.05 e or more.", "A Bader charge is not an oxidation state: in a salt it's usually smaller, and in an alloy it also counts how the atoms share the space.", "Our own script averages the atoms' charges, and gives any maximum of the density on a bond between two like atoms of a non-metal or metalloid to those atoms.", "Electrons between the atoms, as in an electride, count as an atom's unless the density has a maximum there."], "values": {"mean_charges_e": {"Ba": 1.13, "Pd": -2.72, "Al": 0.23}, "charges_of_unlike_sites_e": {"Ba1": 1.23, "Ba2": 1.08, "Al1": -0.4, "Al2": 0.58, "Al3": 0.03}, "mean_basin_volumes_Å3": {"Ba": 28.7, "Pd": 33.3, "Al": 20.1}}, "structure": {"cell": {"a": 4.387, "b": 11.87, "c": 12.816}, "sites": [["Ba", "2a", 0, 0, 0], ["Ba", "4i", 0, 0, 0.2935], ["Pd", "4h", 0, 0.2205, 0.5], ["Al", "2d", 0.5, 0, 0.5], ["Al", "8l", 0, 0.3007, 0.1064], ["Al", "8l", 0, 0.3046, 0.317]], "relaxed_in": "r²SCAN", "starting_structure": "a calculated one from the Alexandria database"}, "ground_state": {"method": "r²SCAN", "program": "our DFT code", "energy_above_hull_meV_per_atom": 70, "magnetic_order": "none"}, "run_times": {"this_property": ["Our DFT code, r²SCAN single point with Bader charges (14 atoms, 288 k-points): 25 s on 16 vCPUs (AMD EPYC)."]}}